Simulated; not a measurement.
{"formula": "ZnTeI", "space_group": "C2/m", "property": "Bader charges", "method": {"name": "r²SCAN+rVV10, with Bader's analysis of the density", "program": "our DFT code", "known_error": "In our tests on over 100 crystals, our DFT code's and VASP's mean charges of an element differed by 0.01 e in the median, and by about 0.3 e at most, in perchlorates, where our DFT code's match a calculation with all the electrons."}, "notes": ["A Bader charge is not an oxidation state: in a salt it's usually smaller, and in an alloy it also counts how the atoms share the space.", "Our own script averages the atoms' charges, and gives any maximum of the density on a bond between two like atoms of a non-metal or metalloid to those atoms.", "The values leave out spin–orbit coupling.", "The remaining notes are on the crystal's structure and ground state.", "The gap in r²SCAN+rVV10 is typically 20 to 30% too narrow, by our tests."], "structure": {"cell": {"a": 12.722, "b": 4.239, "c": 7.41, "beta": 95.77}, "sites": [["Zn", "4i", 0.0553, 0, 0.2907], ["Te", "4i", 0.401, 0, 0.9004], ["I", "4i", 0.1444, 0, 0.6299]], "relaxed_in": "r²SCAN+rVV10", "starting_structure": "a calculated one from the Alexandria database"}, "values": {"mean_charges_e": {"Zn": 0.68, "Te": -0.24, "I": -0.44}, "mean_basin_volumes_Å3": {"Zn": 16.2, "Te": 39.5, "I": 43.7}}, "ground_state": {"method": "r²SCAN+rVV10", "program": "our DFT code", "energy_above_hull_meV_per_atom": 28, "magnetic_order": "none"}, "run_times": {"this_property": ["Our DFT code, r²SCAN+rVV10 single point with Bader charges (6 atoms, 200 k-points): 38 s on 4 vCPUs (Intel Xeon)."]}}